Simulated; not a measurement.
{"formula": "SrCuAgSi2", "space_group": "I-4m2", "property": "Bader charges", "method": {"name": "r²SCAN, with Bader's analysis of the density", "program": "our DFT code", "known_error": "In our tests on over 100 crystals, our DFT code's and VASP's mean charges of an element differed by 0.01 e in the median, and by about 0.3 e at most, in perchlorates, where our DFT code's match a calculation with all the electrons."}, "notes": ["A Bader charge is not an oxidation state: in a salt it's usually smaller, and in an alloy it also counts how the atoms share the space.", "Our own script averages the atoms' charges, and gives any maximum of the density on a bond between two like atoms of a non-metal or metalloid to those atoms.", "Electrons between the atoms, as in an electride, count as an atom's unless the density has a maximum there."], "values": {"mean_charges_e": {"Sr": 1.37, "Cu": -0.14, "Ag": -0.45, "Si": -0.39}, "mean_basin_volumes_Å3": {"Sr": 17.6, "Cu": 15.9, "Ag": 20.2, "Si": 20.1}}, "structure": {"cell": {"a": 4.291, "c": 10.191}, "sites": [["Sr", "2a", 0, 0, 0], ["Cu", "2c", 0, 0.5, 0.25], ["Ag", "2d", 0, 0.5, 0.75], ["Si", "4e", 0, 0, 0.3833]], "relaxed_in": "r²SCAN", "starting_structure": "a calculated one from the Open Quantum Materials Database"}, "ground_state": {"method": "r²SCAN", "program": "our DFT code", "energy_above_hull_meV_per_atom": 49, "magnetic_order": "none"}, "run_times": {"this_property": ["Our DFT code, r²SCAN single point with Bader charges (5 atoms, 972 k-points): 14 s on 4 vCPUs (AMD EPYC)."]}}